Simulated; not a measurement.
{"formula": "Ca3AlN3", "space_group": "P6_3/m", "property": "orbital make-up of the electronic states", "method": {"name": "r²SCAN, with Löwdin's projections of the states", "program": "our DFT code", "known_error": "In our tests on 61 crystals, our DFT code and VASP agreed within 0.05 eV on a centre and 1 point on a share nine times in ten, but another choice of orbitals often changes a share by 10 to 60% of itself, and typically moves a centre by 0.1 eV, or by 0.3 for an early metal's d and 0.7 for a metal's p."}, "notes": ["Our DFT code projects the states on free atoms' orbitals, made orthogonal by Löwdin's method, and our own script averages over energy, so counts and shares are approximate.", "A shell's centre is the mean energy of the middle 80% of its filled states, over all its element's atoms, and its marks are the means around their 10% and 90% points. Its count includes its share of the bonds, so a formally empty shell has one too.", "What a shell has below the lowest energy that is counted, as in the 2s bands of N, O and F, is left out, so its count can be short.", "Energies are from the valence-band top, and states are counted down to −12 eV. A shell may have gaps between its marks, so its centre is a mean and needn't be a level. Weight in a distant band can pull a mark far out, and the centre too.", "The shares of the highest filled and the lowest empty state are means over any states that are degenerate with them. Those within 0.3 eV can differ, since a flatter band nearby can outweigh that state.", "The empty d shell of Ca is projected on for the shares, and not for the counts.", "The d shell of Ca is wide enough to take in part of the neighbours' states, so its weight in the filled states can be too high.", "The remaining notes are on the crystal's structure and ground state.", "The gap in r²SCAN is typically 20 to 30% too narrow, by our tests."], "caution": "Some of these results are doubtful; see the notes after them.", "structure": {"cell": {"a": 7.169, "c": 5.03}, "sites": [["Ca", "6h", 0.3517, 0.0715, 0.25], ["Al", "2c", "1/3", "2/3", 0.25], ["N", "6h", 0.0933, 0.6959, 0.25]], "relaxed_in": "r²SCAN", "starting_structure": "a guess, made by putting other elements into another crystal's structure, and relaxing or resizing it with learned potentials"}, "values": {"filled_shells": {"Al 3p": {"electrons_per_atom": 1.1, "centre_eV": -2.13, "lower_mark_eV": -2.8, "upper_mark_eV": -1.3}, "N 2p": {"electrons_per_atom": 4.7, "centre_eV": -1.23, "lower_mark_eV": -3.0, "upper_mark_eV": -0.3}}, "shares_within_0.3_eV_of_the_valence_band_top_percent": {"N 2p": 86, "Ca 3d": 10, "the rest": 4}, "shares_within_0.3_eV_of_the_conduction_band_bottom_percent": {"Ca 3d": 21, "N 2p": 8, "the rest": 71}, "shares_of_the_highest_filled_state_percent": {"N 2p": 90, "Ca 3d": 6, "the rest": 4}, "shares_of_the_lowest_empty_state_percent": {"Ca 3d": 20, "N 2p": 2, "the rest": 78}}, "ground_state": {"method": "r²SCAN", "program": "our DFT code", "energy_above_hull_meV_per_atom": 70, "magnetic_order": "none"}, "notes_on_the_results": {"notes": ["The rest of the states lies in shells that aren't named, such as most elements' outer s, or in no orbital, as between the atoms. At the conduction-band bottom it is so large that the named shells are a poor description. Most metals' empty p shells aren't projected on, so their neighbours' counts and shares take in part of that weight.", "The remaining notes are on the crystal's structure and ground state.", "The crystal lies 70 meV per atom above another structure of this formula, one from the Materials Project in space group P2_1/c."]}, "run_times": {"this_property": ["Our DFT code, r²SCAN single point with density of states, 2 runs (14 atoms, 80 k-points, 891-point k-mesh for the density of states): 8 to 21 s each on 16 vCPUs (Intel Xeon).", "Of these, the runs added for the analysis of the shells (methods run: r²SCAN) used 5.6 vCPU-minutes.", "Of these, the runs added for the analysis of the band edges (methods run: r²SCAN) used 2.1 vCPU-minutes.", "A calculation may also rest on runs that weren't added for it."]}}